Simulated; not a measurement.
{"formula": "Pd2HfAl", "space_group": "Fm-3m", "property": "electron–phonon coupling and superconductivity", "method": {"name": "An attempt at harmonic phonons and their coupling to the electrons by linear response in r²SCAN, without spin–orbit coupling", "program": "dft", "known_error": "In our tests, several metals that have been made had an imaginary phonon in PBEsol, and of the 48 that didn't, three had one in r²SCAN."}, "values": {"electron_phonon_coupling_lambda": null, "superconducting_temperature_K": null}, "structure": {"cell": {"a": 6.386}, "sites": [["Pd", "8c", 0.25, 0.25, 0.25], ["Hf", "4a", 0, 0, 0], ["Al", "4b", 0.5, 0.5, 0.5]], "relaxed_in": "r²SCAN", "starting_structure": "a calculated one from the Materials Project"}, "ground_state": {"method": "r²SCAN", "program": "dft", "energy_above_hull_meV_per_atom": 0, "magnetic_order": "none"}, "notes_on_the_results": {"notes": ["No value is given. In r²SCAN it has an imaginary harmonic phonon, of 1.3i meV at q = (0.6, 0.6, 0.2) in the reciprocal axes of the cell that is given, which is small enough to be an error of the meshes or the functional. In that phonon, Pd has 74% of the atoms' mean square displacement and Hf 19%. Of the mean square motion between Pd and its nearest neighbours (Hf and Al), 9% is along the bonds and the rest across them. The interpolated phonons have a larger imaginary one, of 2.2i meV at q = (0.58, 0.58, 0.04) in the reciprocal axes of the cell that is given, which may be a real instability or the interpolation's fault. There were 3 runs, in which the phonons' mesh, the k-points and the Fermi surface's mesh stood for supercells of the following widths. At 14, 41 and 99 Å, a calculated phonon was imaginary, at 1.5i meV. At 18, 36 and 117 Å, some phonons came out imaginary between the calculated wavevectors. At 23, 45 and 117 Å, a calculated phonon was imaginary, at 1.3i meV. No larger mesh was tried, by our limits on a calculation's memory and time."]}, "run_times": {"this_property": ["r²SCAN single point (4 atoms, 5×5×5 k-mesh): 4 s on 4 vCPUs (AMD EPYC).", "r²SCAN relaxation, 2 runs (4 atoms, 2 steps): 9 s (8×8×8 k-mesh) and 14 s (15×15×15 k-mesh) on 4 vCPUs (AMD EPYC).", "r²SCAN DFPT electron–phonon coupling with its ground state, Boltzmann resistivity and Eliashberg equations, stopped early after an imaginary phonon, 2 runs (4 atoms): 8.9 min (9×9×9 k-mesh, 3×3×3 q-mesh) and 30 min (8×8×8 k-mesh, 4×4×4 q-mesh) on 16 vCPUs (AMD EPYC).", "r²SCAN DFPT electron–phonon coupling with its ground state, Boltzmann resistivity and Eliashberg equations, stopped early after an imaginary phonon (4 atoms, 10×10×10 k-mesh, 5×5×5 q-mesh): 18 min on 60 vCPUs (Intel Xeon).", "Together these used 29 vCPU-hours."]}}